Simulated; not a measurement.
{"formula": "RbNaAgF6", "space_group": "C2", "property": "orbital make-up of the electronic states", "method": {"name": "r²SCAN, with Löwdin's projections of the states", "program": "our DFT code", "known_error": "In our tests on 61 crystals, our DFT code and VASP agreed within 0.05 eV on a centre and 1 point on a share nine times in ten, but another choice of orbitals often changes a share by 10 to 60% of itself, and typically moves a centre by 0.1 eV, or by 0.3 for an early metal's d and 0.7 for a metal's p."}, "notes": ["Our DFT code projects the states on free atoms' orbitals, made orthogonal by Löwdin's method, and our own script averages over energy, so counts and shares are approximate.", "A shell's centre is the mean energy of the middle 80% of its filled states, over all its element's atoms, and its marks are the means around their 10% and 90% points. Its count includes its share of the bonds, so a formally empty shell has one too.", "What a shell has below the lowest energy that is counted, as in the 2s bands of N, O and F, is left out, so its count can be short.", "Energies are from the valence-band top, and states are counted down to −12 eV, or −17 for Rb 4p. A shell may have gaps between its marks, so its centre is a mean and needn't be a level. Weight in a distant band can pull a mark far out, and the centre too.", "The shares of the highest filled and the lowest empty state are means over any states that are degenerate with them. Those within 0.3 eV can differ, since a flatter band nearby can outweigh that state.", "The rest of the states lies in shells that aren't named, such as most elements' outer s, or in no orbital, as between the atoms. Most metals' empty p shells aren't projected on, so their neighbours' counts and shares take in part of that weight.", "These states are calculated without spin–orbit coupling, which would split Rb 4p.", "The remaining notes are on the crystal's structure and ground state.", "r²SCAN can choose the wrong magnetic order, or give one to a crystal that really has none."], "caution": "The crystal's structure or ground state is in some doubt; see the notes after the results.", "values": {"filled_shells": {"Rb 4p": {"electrons_per_atom": 6.0, "centre_eV": -7.53, "lower_mark_eV": -7.6, "upper_mark_eV": -7.1}, "Ag 4d": {"electrons_per_atom": 8.6, "centre_eV": -4.9, "lower_mark_eV": -6.5, "upper_mark_eV": -1.4}, "F 2p": {"electrons_per_atom": 5.6, "centre_eV": -2.41, "lower_mark_eV": -4.9, "upper_mark_eV": -1.3}}, "shares_within_0.3_eV_of_the_valence_band_top_percent": {"F 2p": 64, "Ag 4d": 33, "the rest": 2}, "shares_within_0.3_eV_of_the_conduction_band_bottom_percent": {"F 2p": 58, "Ag 4d": 39, "the rest": 3}, "shares_of_the_highest_filled_state_percent": {"F 2p": 65, "Ag 4d": 33, "the rest": 2}, "shares_of_the_lowest_empty_state_percent": {"F 2p": 58, "Ag 4d": 39, "the rest": 3}, "other_spins_edge_below_the_valence_band_top_eV": 1.01, "other_spins_edge_above_the_conduction_band_bottom_eV": 0.32, "top_and_bottom_have_opposite_spins": false}, "structure": {"cell": {"a": 5.872, "b": 9.614, "c": 5.929, "beta": 91.28}, "sites": [["Rb", "2a", 0, 0, 0], ["Na", "2b", 0, 0.6758, 0.5], ["Ag", "2b", 0, 0.3322, 0.5], ["F", "4c", 0.1391, 0.4774, 0.6792], ["F", "4c", 0.1545, 0.1926, 0.6795], ["F", "4c", 0.217, 0.821, 0.7092]], "relaxed_in": "r²SCAN", "starting_structure": "a calculated one from the Alexandria database"}, "ground_state": {"method": "r²SCAN", "program": "our DFT code", "energy_above_hull_meV_per_atom": 30, "magnetic_order": "ferromagnetic", "kind_of_order_is_decided_in_this_method": false}, "notes_on_the_results": {"notes": ["The highest energy at which Rb 4p holds most of the states is −7.42 eV, and the next band begins 0.55 eV above that.", "The remaining notes are on the crystal's structure and ground state.", "The magnetic order is undecided, since the lowest states are too close to rank with confidence.", "Without a U, the gap in r²SCAN of a compound with moments on an open d shell can be several times too narrow."]}, "run_times": {"this_property": ["Our DFT code, r²SCAN single point with density of states (9 atoms, 180 k-points, 1,210-point k-mesh for the density of states, spin-polarised): 83 s on 16 vCPUs (Intel Xeon)."]}}